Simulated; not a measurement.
{"formula": "GeNb3O6", "space_group": "P6_3/mcm", "property": "relaxed structure and formation energy", "method": {"name": "r²SCAN", "program": "dft", "known_error": "On oxides and halides in our tests, it missed measured formation enthalpies by 0.07 eV per atom and volumes by 1% on average. Its competing phases and elements may have used any of our builds. Put on one zero, their energies agreed within 0.13 meV per atom in nine of ten, but about one magnetic run in fifty ended in another state."}, "notes": ["A learned potential took the relaxation's first steps, and DFT finished it. No distortion of lower symmetry was looked for, except any that an order of spins or orbitals brings, so the crystal may be unstable against one.", "The hull is built from a list of measured and predicted phases of these elements, in the same method. Most of those were relaxed by a learned potential and then loosely by DFT, which in a few left the potential's cell as it was.", "In our tests the cohesive energies of 22 transition metals missed by 0.4 eV per atom on average, and a compound carries its elements' errors in proportion.", "The states at the Fermi level are averaged over about 0.1 eV.", "A label such as Nb1 counts that element's sites, in the structure's order.", "Our list of phases has no other structure of this formula, so none was compared."], "values": {"formation_energy_eV_per_atom": -2.22, "energy_above_hull_meV_per_atom": 294, "cohesive_energy_eV_per_atom": 6.24, "band_gap_eV": 0.0, "states_at_fermi_level_per_eV_per_atom": 0.26, "unenhanced_sommerfeld_coefficient_mJ_per_K2_per_mol_of_atoms": 0.61, "density_g_per_cm3": 5.6, "volume_Å3_per_atom": 13.26, "magnetic_order": "none", "dimensions_of_bonding": 3, "is_polar": false, "nearest_neighbours_Å": {"Nb–O": 2.08, "Ge–O": 2.39}, "neighbours": {"Ge": "6 O at 2.39 Å", "Nb1": "6 O at 2.08 Å and 6 Nb at 2.93 Å [NbO₆ trigonal prism]", "Nb2": "6 O at 2.11 Å and 6 Nb at 2.93 Å [NbO₆ trigonal prism]", "O": "3 Nb (1 at 2.08 and 2 at 2.11 Å) and 1 Ge at 2.39 Å"}, "shortest_distances_of_other_pairs_Å": {"Ge–Nb": 2.96}, "lowest_mixture_of_other_formulas": [{"formula": "NbO2", "space_group": "I4_1/a", "share_of_atoms": 0.9, "formation_energy_eV_per_atom": -2.793, "structure_is_from": "the Materials Project"}, {"formula": "Ge", "share_of_atoms": 0.1}], "energy_above_that_mixture_meV_per_atom": 294}, "structure": {"cell": {"a": 5.083, "c": 11.855}, "sites": [["Ge", "2b", 0, 0, 0], ["Nb", "2a", 0, 0, 0.25], ["Nb", "4c", "1/3", "2/3", 0.25], ["O", "12k", 0.3281, 0, 0.1448]], "relaxed_in": "r²SCAN", "before_relaxation": {"source": "a guess, made by putting other elements into a known structure and scaling its cell", "space_group": "P6_3/mcm", "cell": {"a": 5.024, "c": 11.777}, "sites": [["Ge", "2b", 0, 0, 0], ["Nb", "2a", 0, 0, 0.25], ["Nb", "4c", "1/3", "2/3", 0.25], ["O", "12k", 0.3354, 0, 0.1339]]}}, "notes_on_the_results": {"notes": ["Through its 6 O, Ge shares faces with 2 Nb, and corners with 12 Nb. Through its 6 O, Nb1 shares faces with 2 Ge, and edges with 6 Nb. Through its 6 O, Nb2 shares edges with 6 Nb, and corners with 6 Ge.", "The formation energy is relative to diamond Ge, bcc Nb and O₂ molecules.", "No lower state came from starting with parallel or opposed spins.", "Its electrons could fill whole bands, but these overlap the next by at least 1.61 eV."]}, "run_times": {"relaxation_and_ground_state": ["The learned potential PET-MAD, first guess at the structure, which DFT may not use (20 atoms): 11 s on 4 vCPUs (AMD EPYC).", "r²SCAN single point, 7 runs (20 atoms): from 7 s (147 k-points, light settings) to 29 s (147 k-points, spin-polarised, light settings) on 4 vCPUs (AMD EPYC), summing to 2.0 min.", "r²SCAN single point, 3 runs (20 atoms): from 9 s (147 k-points, spin-polarised, light settings) to 12 s (500 k-points) on 16 vCPUs (AMD EPYC), summing to 32 s.", "r²SCAN relaxation (20 atoms, 256 k-points, 6 steps): 9 s on 16 vCPUs (AMD EPYC).", "r²SCAN single point with band energies (20 atoms, 256 k-points, bands at 104 k-points): 14 s on 16 vCPUs (AMD EPYC).", "Together these used 23 vCPU-minutes."]}}